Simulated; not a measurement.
{"material": "amorphous Ti₀.₈Zr₀.₂O₂ on GaAs", "family": "amorphous insulators on silicon, germanium and other cubic channels", "design": {"channel": "GaAs", "host": "Ti", "guest": "Zr", "share": 0.2, "nitrogen": 0}, "what": "one cell of amorphous Ti₀.₈Zr₀.₂O₂", "formula": "Ti28Zr7O70", "method": "Quenched from the melt with the learned potential PET-MAD, which also gave the vibrations, and relaxed with its cell in r²SCAN (our DFT code). The gap with vibrations is from one snapshot, so its difference from the gap at rest is noisy. A gap is at Γ. It passes over one filled level for every 20 anions, and up to as many empty ones that are spread over fewer than ten atoms. The number of empty levels that are passed over is 0 in r²SCAN, 0 in HSE06, and in dielectric-dependent PBE0 0 at rest and 2 in the snapshot. So those four gaps may not all end on the same level. With no empty level passed over in each, and the same filled ones, the gaps would be 3.43, 4.62, 5.10 and 4.77 eV. Our DFT code is version 0.2.0, and VASP is version 6.6.1, in our patched build r10. PET-MAD gives forces in two ways, as the gradient of its energy and by a quicker direct prediction, which needn't agree with it. This cell was quenched with the gradient, and the glasses in the method's own check against measurements with the direct forces. The optical permittivity is from r²SCAN in VASP.", "check_against_measurements": {"summary": "This method failed its check, against internal photoemission from one group on 12 channels and photoemission from seven groups on silicon. Between channels, a change in the insulator's conduction edge over the channel's valence edge was 0.68 eV off (root mean square), where 0.5 was allowed and predicting no change gives 0.70. A change of insulator was 0.69 eV off for electrons, against 0.64, and 0.87 for holes, against 0.92. Without silica, both were about twice as far off as predicting no change. Against internal photoemission, the conduction edges of insulators other than silica lay 0.5 eV too low on silicon, on average, and 0.5 eV too high on germanium. Barriers for holes were 0.7 eV too high on average, and Al₂O₃'s and HfO₂'s on silicon 0.9 to 2.3 eV too high. Nine of the alloy channels weren't compared, SiGe among them. The channel's gap, which the barrier for electrons subtracts, is unchecked, as are the density, the permittivity and the bonds.", "properties": {}}, "caveats": ["By our own rule, a cell is partly crystallised if its cations' strongest Bragg peak is over half a perfect crystal's. Glassy ones have 0.15 to 0.4 of it, and some lie between.", "The hybrid's gaps of these glasses can miss those of real films by about 2 eV either way. Silica's is 9.9 eV against a measured 8.9 (Afanas'ev and Stesmans, 2000)."], "quench_ps": 14.7, "partly_crystallised": false, "density_g_cm3": 3.61, "optical_permittivity_zz": 4.543, "gap_ev": {"r2scan": 3.433, "hse06": 4.622, "dielectric_dependent_pbe0": 5.104, "dielectric_dependent_pbe0_with_vibrations": 4.892}, "cations": {"Ti": {"anions_around": 5.179, "median_bond_angstrom": 1.907}, "Zr": {"anions_around": 6.857, "median_bond_angstrom": 2.161}}, "largest_force_left_ev_angstrom": 0.025, "structure_from_learned_potential": {"lattice_angstrom": [[11.279, 0.0, 0.0], [0.0, 11.279, 0.0], [0.0, 0.0, 11.279]], "sites_fractional": [["Ti", 0.3422, 0.6375, 0.7603], ["O", 0.9894, 0.5924, 0.0842], ["Ti", 0.9691, 0.4193, 0.5659], ["Zr", 0.2419, 0.5656, 0.4425], ["Ti", 0.7708, 0.2723, 0.3692], ["O", 0.9875, 0.8301, 0.9669], ["O", 0.8424, 0.0193, 0.088], ["Ti", 0.4208, 0.7492, 0.3579], ["Zr", 0.0919, 0.825, 0.3533], ["O", 0.253, 0.5457, 0.6304], ["Ti", 0.9645, 0.8934, 0.814], ["O", 0.512, 0.2579, 0.7573], ["O", 0.6734, 0.949, 0.2255], ["O", 0.9303, 0.9596, 0.3329], ["O", 0.8066, 0.6285, 0.2887], ["O", 0.4511, 0.2067, 0.5533], ["O", 0.038, 0.4031, 0.7116], ["Ti", 0.6086, 0.265, 0.6149], ["O", 0.8688, 0.321, 0.4782], ["O", 0.8467, 0.7831, 0.4787], ["O", 0.4992, 0.3397, 0.216], ["Ti", 0.2615, 0.8925, 0.7773], ["O", 0.6757, 0.3993, 0.6599], ["Ti", 0.6215, 0.5908, 0.9433], ["Ti", 0.568, 0.2666, 0.9054], ["O", 0.1584, 0.3286, 0.1002], ["Zr", 0.8574, 0.9806, 0.5077], ["O", 0.4408, 0.207, 0.9881], ["O", 0.18, 0.5198, 0.2747], ["O", 0.3794, 0.0594, 0.8003], ["O", 0.4937, 0.125, 0.3413], ["O", 0.4394, 0.6945, 0.1656], ["O", 0.9881, 0.1029, 0.5427], ["O", 0.4164, 0.6151, 0.4355], ["Ti", 0.061, 0.7573, 0.0839], ["O", 0.5661, 0.4189, 0.9701], ["O", 0.9914, 0.7634, 0.2249], ["Ti", 0.64, 0.3763, 0.1302], ["Ti", 0.6283, 0.5579, 0.6438], ["O", 0.3095, 0.2259, 0.289], ["O", 0.3281, 0.4658, 0.0946], ["O", 0.951, 0.2315, 0.0202], ["Ti", 0.823, 0.0347, 0.2444], ["Ti", 0.8535, 0.5338, 0.1761], ["O", 0.0426, 0.8855, 0.5251], ["Ti", 0.4595, 0.2762, 0.3815], ["O", 0.9658, 0.7518, 0.7272], ["O", 0.4202, 0.9122, 0.2504], ["Ti", 0.13, 0.0329, 0.5301], ["O", 0.4768, 0.5705, 0.678], ["O", 0.1012, 0.9546, 0.7786], ["O", 0.213, 0.7381, 0.7744], ["O", 0.1065, 0.4182, 0.4768], ["Zr", 0.5676, 0.8313, 0.1298], ["Ti", 0.7413, 0.0483, 0.7562], ["O", 0.4087, 0.8015, 0.7285], ["O", 0.6673, 0.9448, 0.5214], ["O", 0.2613, 0.5138, 0.8514], ["O", 0.6832, 0.5956, 0.8045], ["O", 0.7443, 0.0992, 0.3869], ["Ti", 0.8255, 0.1427, 0.9893], ["O", 0.454, 0.8671, 0.4775], ["O", 0.5109, 0.9544, 0.0178], ["O", 0.9024, 0.5615, 0.5718], ["Ti", 0.2745, 0.9883, 0.2294], ["Ti", 0.9639, 0.7155, 0.574], ["O", 0.2851, 0.9057, 0.9375], ["O", 0.7482, 0.396, 0.2538], ["O", 0.2657, 0.2821, 0.7338], ["O", 0.1901, 0.9895, 0.3757], ["O", 0.3331, 0.3883, 0.4281], ["Ti", 0.1978, 0.4291, 0.733], ["O", 0.2917, 0.0908, 0.1002], ["Ti", 0.3843, 0.0313, 0.9629], ["Ti", 0.7151, 0.682, 0.4198], ["O", 0.8704, 0.0361, 0.8695], ["Ti", 0.0091, 0.2681, 0.1736], ["O", 0.2564, 0.741, 0.3506], ["Ti", 0.1948, 0.2878, 0.4063], ["O", 0.2603, 0.0044, 0.6322], ["O", 0.7036, 0.1761, 0.8663], ["O", 0.0888, 0.6724, 0.4719], ["Ti", 0.3404, 0.1588, 0.6679], ["O", 0.618, 0.3022, 0.44], ["O", 0.8655, 0.1995, 0.2401], ["Zr", 0.3379, 0.2816, 0.1242], ["O", 0.8509, 0.9432, 0.6823], ["O", 0.979, 0.4203, 0.2074], ["O", 0.5979, 0.7637, 0.3292], ["O", 0.198, 0.654, 0.0641], ["O", 0.0877, 0.2185, 0.3053], ["O", 0.6178, 0.953, 0.7667], ["O", 0.6541, 0.7304, 0.0202], ["Ti", 0.3552, 0.6154, 0.0511], ["O", 0.1741, 0.8808, 0.1736], ["O", 0.7314, 0.516, 0.0675], ["Ti", 0.1331, 0.4974, 0.1316], ["O", 0.2154, 0.1871, 0.5262], ["O", 0.6638, 0.5468, 0.4727], ["O", 0.4498, 0.635, 0.9178], ["Zr", 0.5536, 0.8499, 0.6357], ["O", 0.7214, 0.1513, 0.6289], ["O", 0.6856, 0.2412, 0.0679], ["Zr", 0.5735, 0.9769, 0.3748], ["O", 0.6596, 0.72, 0.5983]]}, "structure_after_r2scan": {"lattice_angstrom": [[11.032, 0.112, -0.199], [0.112, 11.307, 0.059], [-0.199, 0.059, 11.431]], "sites_fractional": [["Ti", 0.34, 0.6558, 0.7627], ["O", 0.9847, 0.5933, 0.0929], ["Ti", 0.9636, 0.4316, 0.561], ["Zr", 0.2438, 0.567, 0.4415], ["Ti", 0.7687, 0.2716, 0.3689], ["O", 0.981, 0.8219, 0.9652], ["O", 0.8317, 0.0109, 0.0921], ["Ti", 0.4238, 0.736, 0.3471], ["Zr", 0.0864, 0.8301, 0.3541], ["O", 0.2611, 0.5614, 0.6317], ["Ti", 0.9669, 0.884, 0.8129], ["O", 0.5036, 0.2472, 0.7524], ["O", 0.6735, 0.9434, 0.2368], ["O", 0.9377, 0.9706, 0.3361], ["O", 0.8197, 0.616, 0.3014], ["O", 0.4506, 0.2055, 0.5525], ["O", 0.033, 0.4253, 0.707], ["Ti", 0.6076, 0.2625, 0.6145], ["O", 0.8673, 0.3243, 0.4798], ["O", 0.8549, 0.7967, 0.4649], ["O", 0.503, 0.3315, 0.2102], ["Ti", 0.2668, 0.9117, 0.7892], ["O", 0.6631, 0.3996, 0.6643], ["Ti", 0.6248, 0.59, 0.942], ["Ti", 0.5653, 0.2647, 0.9018], ["O", 0.154, 0.3296, 0.0962], ["Zr", 0.8562, 0.986, 0.5095], ["O", 0.4389, 0.2111, 0.9845], ["O", 0.1814, 0.5067, 0.2783], ["O", 0.372, 0.0621, 0.8134], ["O", 0.4742, 0.1163, 0.3481], ["O", 0.441, 0.6902, 0.1559], ["O", 0.9871, 0.1076, 0.5423], ["O", 0.4217, 0.6014, 0.4224], ["Ti", 0.0547, 0.7579, 0.0899], ["O", 0.5642, 0.4177, 0.962], ["O", 0.981, 0.7703, 0.2255], ["Ti", 0.6376, 0.3718, 0.1247], ["Ti", 0.6412, 0.5662, 0.6432], ["O", 0.3053, 0.2509, 0.2861], ["O", 0.3263, 0.4681, 0.09], ["O", 0.9512, 0.2129, 0.0198], ["Ti", 0.8195, 0.0367, 0.2468], ["Ti", 0.8534, 0.5301, 0.1804], ["O", 0.05, 0.8915, 0.5276], ["Ti", 0.452, 0.2713, 0.3877], ["O", 0.9797, 0.7463, 0.7244], ["O", 0.4233, 0.902, 0.2471], ["Ti", 0.1336, 0.0411, 0.5245], ["O", 0.4959, 0.6317, 0.6669], ["O", 0.1017, 0.9569, 0.7888], ["O", 0.2213, 0.7455, 0.811], ["O", 0.1028, 0.4271, 0.4788], ["Zr", 0.5756, 0.8261, 0.1326], ["Ti", 0.7338, 0.034, 0.7539], ["O", 0.3901, 0.8198, 0.7148], ["O", 0.6601, 0.9395, 0.5266], ["O", 0.2621, 0.5158, 0.8488], ["O", 0.6947, 0.5884, 0.8105], ["O", 0.7404, 0.0979, 0.3884], ["Ti", 0.8206, 0.1279, 0.9866], ["O", 0.455, 0.8476, 0.4706], ["O", 0.5274, 0.9607, 0.0262], ["O", 0.8929, 0.5752, 0.5521], ["Ti", 0.275, 0.9826, 0.2307], ["Ti", 0.9668, 0.7252, 0.5701], ["O", 0.2955, 0.9092, 0.951], ["O", 0.743, 0.3931, 0.2544], ["O", 0.2607, 0.2899, 0.7265], ["O", 0.1983, 0.9859, 0.3757], ["O", 0.3332, 0.3879, 0.4412], ["Ti", 0.1988, 0.4426, 0.7275], ["O", 0.3004, 0.0933, 0.111], ["Ti", 0.3912, 0.0342, 0.9753], ["Ti", 0.7278, 0.6734, 0.4239], ["O", 0.8626, 0.0176, 0.8717], ["Ti", 0.0076, 0.2605, 0.1683], ["O", 0.2545, 0.7346, 0.3445], ["Ti", 0.1879, 0.2984, 0.4017], ["O", 0.2566, 0.0203, 0.6401], ["O", 0.6945, 0.1611, 0.8633], ["O", 0.0899, 0.6782, 0.4714], ["Ti", 0.3444, 0.1673, 0.6744], ["O", 0.6159, 0.2987, 0.4411], ["O", 0.8611, 0.1989, 0.2413], ["Zr", 0.3388, 0.284, 0.1213], ["O", 0.8537, 0.9388, 0.6798], ["O", 0.9759, 0.4126, 0.2036], ["O", 0.6058, 0.7509, 0.3273], ["O", 0.1926, 0.6529, 0.0701], ["O", 0.0896, 0.2112, 0.2996], ["O", 0.613, 0.9339, 0.7586], ["O", 0.6585, 0.7283, 0.0209], ["Ti", 0.3511, 0.616, 0.0416], ["O", 0.1676, 0.8821, 0.1732], ["O", 0.727, 0.5135, 0.0715], ["Ti", 0.1321, 0.4952, 0.1335], ["O", 0.2158, 0.1936, 0.5156], ["O", 0.6579, 0.546, 0.4777], ["O", 0.4505, 0.6382, 0.9115], ["Zr", 0.553, 0.825, 0.6302], ["O", 0.7219, 0.1451, 0.6305], ["O", 0.6876, 0.239, 0.0592], ["Zr", 0.5672, 0.9699, 0.3775], ["O", 0.6972, 0.7172, 0.6002]]}, "run_times": ["r²SCAN and HSE06 on the channel's crystal in our DFT code (8 atoms): 46 s on 16 vCPUs (Intel Xeon).", "melt and quench of the insulator on the channel with PET-MAD, 10 runs (235 atoms): 598 to 2,184 s each on 16 vCPUs (AMD EPYC, Intel Xeon).", "r²SCAN relaxation of the stack in our DFT code, 10 runs (235 atoms): 234 to 492 s each on 16 vCPUs (AMD EPYC, Intel Xeon).", "melt, quench and vibrations of the glass with PET-MAD, on its energy's gradient, 6 runs (105 atoms): 2,030 to 4,147 s each on 4 vCPUs (AMD EPYC, Intel Xeon).", "r²SCAN relaxation of the glass in our DFT code, 6 runs (105 atoms): 152 to 513 s each on 16 vCPUs (AMD EPYC, Intel Xeon).", "levels of the glass in our DFT code, once with HSE06 and twice with dielectric-dependent PBE0, 6 runs (105 atoms): 256 to 334 s each on 16 vCPUs (AMD EPYC)."]}